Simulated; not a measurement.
{"formula": "YScIn", "space_group": "I4mm", "property": "a calculation that gave no result", "of": {"calculation": "magnetocrystalline anisotropy", "settings": {"functional": "r2SCAN", "self-consistent": false}}, "method": {"name": "magnetocrystalline anisotropy, for the crystal as relaxed in r²SCAN", "program": "dft"}, "notes": ["The remaining notes are on the crystal's structure and ground state.", "r²SCAN can give a metal moments that are too large, or that the real one lacks, and can choose the wrong order."], "caution": "The crystal's structure or ground state is in some doubt; see the notes after the results.", "structure": {"cell": {"a": 3.645, "c": 11.801}, "sites": [["Y", "2a", 0, 0, 0], ["Sc", "2a", 0, 0, 0.3104], ["In", "2a", 0, 0, 0.6718]], "relaxed_in": "r²SCAN", "starting_structure": "a calculated one from the Alexandria database"}, "ground_state": {"method": "r²SCAN", "program": "dft", "energy_above_hull_meV_per_atom": 99, "magnetic_order": "antiferromagnetic"}, "notes_on_the_results": {"notes": ["The anisotropy is not settled, since the spins' response to spin–orbit coupling could not be solved.", "The remaining notes are on the crystal's structure and ground state.", "The crystal's relaxation moved far from the starting structure.", "Another structure of this formula, one from Alexandria in space group P6_3/mmc, lies 81 meV per atom below the crystal."]}, "run_times": {"this_calculation": ["r²SCAN single point with force-theorem magnetic anisotropy, stopped by an error (6 atoms, 288 k-points, spin-polarised): 44 s on 16 vCPUs (Intel Xeon)."]}}